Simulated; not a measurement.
{"formula": "CaZnOSe", "space_group": "Pca2_1", "property": "refractive index and optical absorption", "method": {"name": "r²SCAN by independent particles, moved to HSE06's gap, without excitons, local fields, phonons or spin–orbit coupling", "program": "dft", "known_error": "In our tests on 54 crystals with direct gaps over 1.2 eV, it missed the refractive index measured below the gap by 3% on average, while Abbe numbers were about a quarter too high, and absorption near the edge was often only half the measured."}, "notes": ["The onsets share the error of HSE06's gap. In our tests on 150 semiconductors to which it gave 1 to 4 eV, HSE06 missed the measured gap by 0.3 eV on average, and was up to about 1 eV too narrow in ionic ones.", "The remaining notes are on the crystal's structure and ground state.", "The gap in r²SCAN is typically 20 to 30% too narrow, by our tests."], "caution": "Some of these results are doubtful; see the notes after them.", "values": {"refractive_index_at_long_wavelengths": 2.18, "electronic_permittivity": 4.75, "refractive_index_at_589_nm": 2.28, "refractive_index_at_589_nm_by_polarisation": {"along a": 2.28, "along b": 2.23, "along c": 2.34}, "birefringence_at_long_wavelengths": 0.088, "birefringence_at_589_nm": 0.11, "abbe_number": 15, "onset_of_direct_absorption_at_1_per_μm_eV": 3.15, "onset_above_band_gap_eV": 0.1, "onset_of_direct_absorption_at_10_per_μm_eV": 4.08, "direct_absorption_at_589_nm_per_μm": 0, "efficiency_of_an_ideal_solar_cell_0.5_μm_thick_by_direct_absorption_percent": 3.2}, "structure": {"cell": {"a": 6.797, "b": 7.148, "c": 6.52}, "sites": [["Ca", "4a", 0.1279, 0.0867, 0], ["Zn", "4a", 0.0519, 0.6439, 0.1051], ["O", "4a", 0.077, 0.1182, 0.659], ["Se", "4a", 0.1027, 0.6408, 0.7285]], "relaxed_in": "r²SCAN", "starting_structure": "a calculated one from the Open Quantum Materials Database"}, "ground_state": {"method": "r²SCAN", "program": "dft", "energy_above_hull_meV_per_atom": 116, "magnetic_order": "none"}, "notes_on_the_results": {"notes": ["Every transition is moved up by 0.52 eV, which makes the least direct gap 3.05 eV, as in HSE06. That is also its band gap.", "The transition across r²SCAN's least direct gap, at Γ, is allowed: its Kane energy 2|p|²/m is 2.56 eV, as a mean over polarisations (0.00 along a, 0.00 along b and 7.7 along c).", "Some polarisation reaches 1 per μm at 3.07 eV, and at 3.32 eV all of them do, a spread of 0.26 eV. By axis, it is first reached at 3.30 eV along a, 3.32 eV along b and 3.07 eV along c.", "Up to 10 eV, the mean ε₂, smoothed by 0.1 eV, has a peak of 8.1 at 5.7 eV.", "Sunlight (AM1.5G) offers 1.6 mA/cm² above the band gap of 3.05 eV, of which a film 500 nm thick on a mirror, with no reflection at its front, absorbs 1.3. With only the radiative loss of a perfect absorber with that gap, a film's efficiency would be 3.2%.", "Spin–orbit coupling, which is left out, narrows the band gap by 0.07 eV, and may move the onsets by as much."]}, "run_times": {"this_property": ["HSE06 single point with band energies (16 atoms, 36 k-points, bands at 4 k-points): 39 s on 16 vCPUs (Intel Xeon).", "r²SCAN single point with independent-particle optics (16 atoms, 54 k-points, 170 bands, k·p interpolation between the k-points): 2.2 min on 4 vCPUs (Intel Xeon).", "r²SCAN single point with independent-particle optics (16 atoms, 54 k-points, 1 k-point for the optics, 50 empty bands): 52 s on 4 vCPUs (Intel Xeon).", "Together these used 23 vCPU-minutes."]}}